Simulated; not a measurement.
{"formula": "Sr2V2O4(SeO3)3", "space_group": "P2_1/c", "property": "band gap", "method": {"name": "HSE06, without phonons or spin–orbit coupling, but for the values that name the coupling", "program": "dft", "known_error": "In our tests on 25 oxides of early transition metals to which it gave 2 to 4 eV, HSE06 missed the measured gap, mostly an edge of absorption, by 0.4 eV on average, and was usually too wide."}, "notes": ["HSE06's band edges were sought on its k-mesh, at points where the ground state's bands lie at or near their edges, and where its own levels pointed to a narrower gap. So a place that symmetry doesn't fix is usually taken from those bands, and is only rough.", "Coordinates of k are in the reciprocal axes of the conventional cell."], "structure": {"cell": {"a": 14.836, "b": 9.741, "c": 8.42, "beta": 96.82}, "sites": [["Sr", "4e", 0.0409, 0.183, 0.1443], ["Sr", "4e", 0.3522, 0.2198, 0.5934], ["V", "4e", 0.1349, 0.5061, 0.0415], ["V", "4e", 0.4167, 0.5552, 0.4032], ["Se", "4e", 0.1463, 0.6757, 0.7096], ["Se", "4e", 0.2121, 0.0399, 0.9049], ["Se", "4e", 0.4189, 0.5442, 0.7984], ["O", "4e", 0.0624, 0.5903, 0.5996], ["O", "4e", 0.0684, 0.1087, 0.44], ["O", "4e", 0.1087, 0.6607, 0.8965], ["O", "4e", 0.1118, 0.656, 0.1958], ["O", "4e", 0.1374, 0.0992, 0.7404], ["O", "4e", 0.192, 0.1539, 0.0445], ["O", "4e", 0.2379, 0.0195, 0.5061], ["O", "4e", 0.3124, 0.1045, 0.8541], ["O", "4e", 0.3515, 0.6666, 0.3081], ["O", "4e", 0.3654, 0.5587, 0.6056], ["O", "4e", 0.3982, 0.1201, 0.3348], ["O", "4e", 0.4658, 0.0438, 0.7272], ["O", "4e", 0.485, 0.132, 0.0335]], "relaxed_in": "r²SCAN", "starting_structure": "a measured one from the Crystallography Open Database"}, "values": {"band_gap_eV": 3.99, "gap_type": "indirect", "valence_top_at": "near k = (0, 0, 0.33)", "conduction_bottom_at": "zone-boundary point k = (0.5, 0, 0)", "least_direct_gap_eV": 4.04, "least_direct_gap_at": "zone-boundary point k = (0.5, 0, 0)", "band_gap_with_spin_orbit_eV": 3.99}, "measured": ["Measured: band gap 2.96 eV (powder, UV-vis diffuse reflectance)."], "ground_state": {"method": "r²SCAN", "program": "dft", "energy_above_hull_meV_per_atom": 0, "band_gap_eV": 2.77, "magnetic_order": "none"}, "notes_on_the_results": {"notes": ["Spin–orbit coupling doesn't change the gap in r²SCAN on this structure, and so is taken not to change HSE06's."]}, "run_times": {"this_property": ["HSE06 single point with band energies (80 atoms, 4 k-points, bands at 7 k-points): 1.7 min on 32 vCPUs (AMD EPYC).", "r²SCAN+SOC single point with band energies (80 atoms, 12 k-points, with a search for the band edges over many further k-points): 2.3 min on 16 vCPUs (AMD EPYC).", "Together these used 90 vCPU-minutes.", "Of these, the runs added for a study of the band edges with spin–orbit coupling (methods run: r²SCAN+SOC) used 36 vCPU-minutes.", "A calculation may also rest on runs that weren't added for it."]}}